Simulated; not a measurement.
{"formula": "BaGaAlO4", "space_group": "C2", "property": "refractive index and optical absorption", "method": {"name": "r²SCAN by independent particles, moved to HSE06's gap, without excitons, local fields, phonons or spin–orbit coupling", "program": "dft", "known_error": "In our tests on 54 crystals with direct gaps over 1.2 eV, it missed the refractive index measured below the gap by 3% on average, while Abbe numbers were about a quarter too high, and absorption near the edge was often only half the measured."}, "notes": ["The remaining notes are on the crystal's structure and ground state.", "The gap in r²SCAN is typically 20 to 30% too narrow, by our tests."], "caution": "The crystal's structure or ground state is in some doubt; see the notes after the results.", "values": {"refractive_index_at_long_wavelengths": 1.7, "electronic_permittivity": 2.91, "refractive_index_at_589_nm": 1.73, "refractive_index_at_589_nm_by_polarisation": {"at 36° from c": 1.71, "along b": 1.73, "at 38° from a": 1.74}, "birefringence_at_long_wavelengths": 0.029, "birefringence_at_589_nm": 0.03, "abbe_number": 49, "onset_of_direct_absorption_at_1_per_μm_eV": 5.49, "onset_above_band_gap_eV": 0.14, "onset_of_direct_absorption_at_10_per_μm_eV": 6.19, "direct_absorption_at_589_nm_per_μm": 0, "efficiency_of_an_ideal_solar_cell_0.5_μm_thick_by_direct_absorption_percent": 0.0}, "structure": {"cell": {"a": 9.174, "b": 5.258, "c": 8.92, "beta": 91.87}, "sites": [["Ba", "4c", 0.008, 0, 0.2401], ["Ga", "4c", 0.1655, 0.4706, 0.5552], ["Al", "4c", 0.1669, 0.5218, 0.9451], ["O", "2a", 0, 0.6474, 0], ["O", "2b", 0, 0.2889, 0.5], ["O", "4c", 0.1657, 0.5812, 0.7508], ["O", "4c", 0.1794, 0.7488, 0.4356], ["O", "4c", 0.1829, 0.1938, 0.9804]], "relaxed_in": "r²SCAN", "starting_structure": "a calculated one from the Materials Project"}, "ground_state": {"method": "r²SCAN", "program": "dft", "energy_above_hull_meV_per_atom": 14, "magnetic_order": "none"}, "notes_on_the_results": {"notes": ["Every transition is moved up by 1.05 eV, which makes the least direct gap 5.35 eV, as in HSE06. That is also its band gap.", "The transition across r²SCAN's least direct gap, at Γ, is allowed: its Kane energy 2|p|²/m is 1.21 eV, as a mean over polarisations.", "Some polarisation reaches 1 per μm at 5.37 eV, and at 5.76 eV all of them do, a spread of 0.39 eV. The first polarisation lies at 17° from a and the last at 18° from c, 90° apart.", "Up to 12 eV, the mean ε₂, smoothed by 0.1 eV, has a peak of 2.9 at 8.7 eV.", "The onsets share the error of HSE06's gap. In our tests on crystals other than halides to which it gave 4 to 6 eV, HSE06 missed 14 measured band gaps by 0.4 eV on average, nearly always too narrow, and 28 edges of absorption by as much, either way.", "The remaining notes are on the crystal's structure and ground state.", "The crystal's relaxation moved far from the starting structure."]}, "run_times": {"this_property": ["HSE06 single point with band energies (14 atoms, 30 k-points, bands at 4 k-points): 21 s on 16 vCPUs (AMD EPYC).", "r²SCAN single point with independent-particle optics (14 atoms, 96 k-points, 24-point k-mesh for the optics, 106 bands, k·p interpolation between the k-points): 54 s on 4 vCPUs (AMD EPYC).", "r²SCAN single point with independent-particle optics (14 atoms, 96 k-points, 1 k-point for the optics, 36 empty bands): 32 s on 4 vCPUs (AMD EPYC).", "Together these used 11 vCPU-minutes."]}}